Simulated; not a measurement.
{"formula": "Ba7In2SbN2", "space_group": "Cmmm", "property": "Mössbauer parameters", "of": {"nucleus": "121Sb"}, "method": {"name": "r²SCAN+rVV10", "program": "dft", "known_error": "In our tests its isomer shifts missed 16 measured ones by 0.5 mm/s on average, and its quadrupole couplings missed 83 measured ones of various elements, three of them Sb's, by 10% in the median."}, "notes": ["The parameters are for atoms at rest. Velocities are for the γ ray of 37.13 keV. The coupling is eQVzz, for the ground level's tabulated quadrupole moment Q of −543 mb (Stone, IAEA, INDC(NDS)-0833, 2021).", "The hyperfine field rests on the calculated magnetic order, leaves out its orbital and dipolar parts, and isn't given as a value. At Sb in Pd₂MnSb it was 15% too large (Phys. Rev. C 13, OSTI 7362589).", "The isomer shift is against InSb, from the density at the nucleus by a straight line that is fitted to the measured shifts of 16 sites. In our tests that line put InSb itself at +0.47 mm/s, and not at zero. How well it ranks similar crystals hasn't been tested.", "Spin–orbit coupling is left out, which can move the gradients at and beside In and Sb. In our tests it moved some heavy elements' by next to nothing, and Bi's in Bi₂Se₃ by over half.", "The gradients are those of the magnetic state, whose order, uneven filling of the orbitals or slight distortion can give a site a gradient or an asymmetry that the structure's symmetry forbids."], "caution": "The crystal's structure or ground state is in some doubt; see the notes after the results.", "structure": {"cell": {"a": 5.403, "b": 26.563, "c": 5.582}, "sites": [["Ba", "2a", 0, 0, 0], ["Ba", "4i", 0, 0.2013, 0], ["Ba", "4i", 0, 0.4041, 0], ["Ba", "4j", 0, 0.1098, 0.5], ["In", "4j", 0, 0.2888, 0.5], ["Sb", "2c", 0.5, 0, 0.5], ["N", "4i", 0, 0.1048, 0]], "relaxed_in": "r²SCAN+rVV10", "starting_structure": "a calculated one, made by putting other elements into a structure from the Materials Project or the Crystallography Open Database and relaxing it with the learned potential PET-OMat"}, "values": {"sites": {"Sb": {"isomer_shift_mm_per_s": 1.17, "quadrupole_coupling_mm_per_s": 0.27, "Vzz_1e21_V_per_m2": -0.61, "asymmetry": 0.45, "Vzz_axis": "along b", "contact_hyperfine_field_T": null}}}, "ground_state": {"method": "r²SCAN+rVV10", "program": "dft", "energy_above_hull_meV_per_atom": 38, "magnetic_order": "ferromagnetic", "kind_of_order_is_decided_in_this_method": false}, "notes_on_the_results": {"notes": ["At Sb the calculation gives a contact hyperfine field of −0.1 T, counted as positive along the crystal's net spin moment.", "By Löwdin's projections, Sb's valence shell holds 1.56 s and 3.92 p electrons, of which the p orbital along the axis of Vzz holds 1.31 electrons, and the two across it 1.31 each on average. These counts move charge from anions to cations, so they compare only between sites with like neighbours, and to about 0.03 electron. In our tests an imbalance of under 0.2 electron followed the gradient poorly. In a few test crystals an s electron was worth about −19 mm/s of shift, and a p electron +1.", "The remaining notes are on the crystal's structure and ground state.", "The magnetic order is undecided, since a rougher run with opposed spins, which are slight within the atomic spheres, ended near or below parallel spins and wasn't followed up. DFT often gives a metal weak moments that the real one lacks, so this one's may not be real."]}, "run_times": {"this_property": ["r²SCAN+rVV10 single point with electric field gradients, 2 runs (12 atoms, spin-polarised): 47 s (270 k-points) and 83 s (480 k-points) on 16 vCPUs (AMD EPYC).", "r²SCAN+rVV10 single point (12 atoms, 270 k-points, spin-polarised): 74 s on 16 vCPUs (AMD EPYC).", "Together these used 54 vCPU-minutes."]}}